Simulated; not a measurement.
{"conductor": "Al (fcc)", "boundary": "Σ67 (972)[-111] symmetric tilt boundary", "disorientation_deg": 24.4, "series": ["The resistance of grain boundaries in Al (fcc): symmetric tilt about [-111]", "The resistance of the Σ67 (972)[-111] symmetric tilt boundary in cubic conductors"], "method": "Landauer transmission at zero bias between two semi-infinite perfect crystals, from plane-wave PAW DFT in our DFT code, in r²SCAN, PBEsol and LAK (the meta-GGA of Lebeda, Aschebrock and Kümmel), all on one structure. The junction's potential comes from a slab of 286 atoms, with about 15 Å or more of each crystal, k-points that span 38 Å or more, a Gaussian smearing of 0.1 eV and no search for lower electronic states. Each crystal's potential comes from a bulk run of its own. The plane waves fade out smoothly around 300 eV in r²SCAN, 300 eV in PBEsol and 570 eV in LAK. The conductance per area, G, is averaged over the electrons' energies at 300 K, with the atoms at rest, and is summed over 492 inequivalent k-points in r²SCAN, which the program refined. With G₁ and G₂ the perfect crystals' ballistic conductances, the specific resistance is 1/G − (1/G₁ + 1/G₂)/2, a formula that takes the arriving electrons' directions to be randomised. 1 fΩ m² is 10⁻¹⁵ Ω m². In r²SCAN, PBEsol and LAK we left out the program's second self-consistent run, at 300 K and on refined k-points.", "structure_found_by": "The clean boundary is flat, ordered and at 0 K. 2,543 trials on interatomic potentials, ranked by the learned potential PET-MAD, proposed its forms. r²SCAN relaxed the best in a periodic bicrystal, whose boundaries are about 14 Å apart, and this is the lowest that ended soundly, or the simplest that ties with it. It was then set between two perfect crystals at r²SCAN's lattice, which were held at the offset of that bicrystal's grains, and r²SCAN relaxed the 20 Å between them again, in a slab with about 7 Å or more of each.", "tests": "On 15 ordered grain boundaries in 11 conductors, 25 Å of each crystal in the slab changed the resistance by at most 0.5%. Relaxing a region about 10 Å thicker around each of those boundaries changed its resistance by at most 2%. As a second code, SIESTA with TBtrans repeated 200 of our smaller ordered boundaries in PBEsol, on the same structures and by the same formula. Of those, 95 had a guest, and 183 were drawn at random. It gave no result on 2 more. Our DFT code's whole resistance differed from SIESTA's by a median 1.3%, and by at most 20%.", "lab_check": "This method missed its lab check. As a share of what measured polycrystals show for each boundary crossed, which is itself uncertain by up to twofold, the median resistance of clean coincidence boundaries was about 90% in Al, 20% in Cu and 20% in Ni. Against less certain measurements it was about 50% in Au and 80% in Mo. Aluminium's coherent twin resisted 9 times as much as in its one measurement, in each of two programs. Earlier studies by this method missed too, as real boundaries in bulk metals resisted more than the calculated ones.", "results": {"r²SCAN": {"specific_resistance_fOhm_m2": 0.375, "conductance_per_fOhm_m2": 0.909, "perfect_crystal's_ballistic_conductance_per_fOhm_m2": 1.38, "percent_of_channels_reflected": 34.1, "program's_estimate_of_the_k_sum's_error_in_the_conductance_percent": 0.8}, "PBEsol": {"specific_resistance_fOhm_m2": 0.329, "conductance_per_fOhm_m2": 0.9869, "perfect_crystal's_ballistic_conductance_per_fOhm_m2": 1.46, "percent_of_channels_reflected": 32.5, "program's_estimate_of_the_k_sum's_error_in_the_conductance_percent": 0.7}, "LAK": {"specific_resistance_fOhm_m2": 0.388, "conductance_per_fOhm_m2": 0.887, "perfect_crystal's_ballistic_conductance_per_fOhm_m2": 1.35, "percent_of_channels_reflected": 34.4, "program's_estimate_of_the_k_sum's_error_in_the_conductance_percent": 0.7}}, "range_across_methods_as_percent_of_their_mean": 16.1, "resistivity_that_one_such_boundary_across_a_line_every_10_nm_would_add_uOhm_cm": {"r²SCAN": 3.75, "PBEsol": 3.29, "LAK": 3.88}, "copper_calculated_likewise": {"boundary": "Σ67 (972)[-111] symmetric tilt boundary", "specific_resistance_fOhm_m2": {"r²SCAN": 0.13, "PBEsol": 0.129, "LAK": 0.134}, "this_boundary's_over_that": {"r²SCAN": 2.9, "PBEsol": 2.6, "LAK": 2.9}}, "the_boundary": {"about": "In r²SCAN, for the clean boundary in the periodic bicrystal. A bond joins atoms within 3.41 Å. An atom is disturbed if its neighbours lie, as a root mean square, over a tenth of the shortest bond from their places in either grain.", "lattice_constants_A": [3.995, 3.995, 3.995], "energy_J_m2": 0.627, "excess_volume_A3_per_A2": 0.42, "repeat's_area_A2": 92.4, "the_boundary's_plane_is": "a mirror", "disturbed_atoms_per_nm2": 30.3, "net_bonds_missing_per_nm2": 16.2, "shortest_distances_A": {"bicrystal": {"Al–Al": 2.54}, "bulk": {"Al–Al": 2.82}}}, "its_electrons": {"method": "r²SCAN", "percent_reflected_at_0.15_eV_below_the_Fermi_level_at_it_and_0.15_eV_above": [32, 34, 34]}, "structure": {"repeat_in_the_plane_A": [[6.9189, 0.0, 0.0], [2.3063, 13.3488, 0.0]], "lower_crystal": {"fills_the_heights_below_A": 4.007, "vectors_A": [[6.9189, 0.0, 0.0], [2.3063, 13.3488, 0.0], [-2.3063, -5.8774, 0.1725]], "atoms_A": [["Al", 4.613, 2.939, 6.854]]}, "atoms_between_A": [["Al", 4.612, 3.529, 4.101], ["Al", 4.612, 11.005, 4.272], ["Al", 2.309, 5.125, 4.447], ["Al", 2.311, 12.597, 4.619], ["Al", 6.924, 6.721, 4.799], ["Al", 4.618, 0.837, 4.973], ["Al", 4.617, 8.313, 5.147], ["Al", 2.308, 2.431, 5.313], ["Al", 2.309, 9.903, 5.48], ["Al", 6.922, 4.027, 5.653], ["Al", 6.926, 11.495, 5.826], ["Al", 4.627, 5.622, 5.995], ["Al", 4.632, 13.09, 6.195], ["Al", 2.321, 7.209, 6.361], ["Al", 6.93, 1.336, 6.535], ["Al", 6.926, 8.802, 6.698], ["Al", 4.617, 2.921, 6.86], ["Al", 4.617, 10.403, 7.035], ["Al", 2.313, 4.52, 7.195], ["Al", 2.325, 12.004, 7.364], ["Al", 6.938, 6.113, 7.572], ["Al", 4.631, 0.23, 7.745], ["Al", 4.622, 7.71, 7.917], ["Al", 2.314, 1.82, 8.091], ["Al", 2.307, 9.289, 8.243], ["Al", 6.918, 3.425, 8.413], ["Al", 6.927, 10.897, 8.565], ["Al", 4.629, 5.032, 8.712], ["Al", 4.641, 12.487, 8.986], ["Al", 2.322, 6.596, 9.138], ["Al", 6.932, 0.743, 9.327], ["Al", 6.915, 8.185, 9.477], ["Al", 4.608, 2.302, 9.63], ["Al", 4.598, 9.806, 9.796], ["Al", 2.299, 3.931, 9.932], ["Al", 2.332, 11.428, 10.061], ["Al", 6.957, 5.525, 10.395], ["Al", 6.954, 12.967, 10.563], ["Al", 4.633, 7.114, 10.731], ["Al", 2.311, 1.2, 10.883], ["Al", 2.286, 8.646, 11.003], ["Al", 6.893, 2.852, 11.182], ["Al", 6.905, 10.288, 11.258], ["Al", 4.611, 4.468, 11.363], ["Al", 4.743, 11.944, 11.924], ["Al", 2.36, 6.048, 12.041], ["Al", 0.042, 0.151, 12.182], ["Al", 6.916, 7.544, 12.361], ["Al", 4.616, 1.674, 12.429], ["Al", 4.598, 9.217, 12.521], ["Al", 2.32, 3.352, 12.574], ["Al", 2.309, 10.82, 12.615], ["Al", 7.092, 12.583, 13.881], ["Al", 4.653, 6.668, 13.881], ["Al", 7.32, 5.142, 13.881], ["Al", 2.306, 8.23, 13.881], ["Al", 4.765, 3.971, 13.881], ["Al", 6.978, 2.358, 13.881], ["Al", 6.892, 9.879, 13.881], ["Al", 2.338, 0.699, 13.881], ["Al", 2.309, 10.82, 15.147], ["Al", 2.32, 3.352, 15.188], ["Al", 4.598, 9.217, 15.241], ["Al", 4.616, 1.674, 15.333], ["Al", 6.916, 7.544, 15.402], ["Al", 0.042, 0.151, 15.58], ["Al", 2.36, 6.048, 15.721], ["Al", 4.743, 11.944, 15.838], ["Al", 4.611, 4.468, 16.4], ["Al", 6.905, 10.288, 16.505], ["Al", 6.893, 2.852, 16.58], ["Al", 2.286, 8.646, 16.759], ["Al", 2.311, 1.2, 16.879], ["Al", 4.633, 7.114, 17.031], ["Al", 6.954, 12.967, 17.199], ["Al", 6.957, 5.525, 17.368], ["Al", 2.332, 11.428, 17.701], ["Al", 2.299, 3.931, 17.83], ["Al", 4.598, 9.806, 17.966], ["Al", 4.608, 2.302, 18.132], ["Al", 6.915, 8.185, 18.285], ["Al", 6.932, 0.743, 18.435], ["Al", 2.322, 6.596, 18.624], ["Al", 4.641, 12.487, 18.776], ["Al", 4.629, 5.032, 19.05], ["Al", 6.927, 10.897, 19.198], ["Al", 6.918, 3.425, 19.349], ["Al", 2.307, 9.289, 19.519], ["Al", 2.314, 1.82, 19.671], ["Al", 4.622, 7.71, 19.845], ["Al", 4.631, 0.23, 20.017], ["Al", 6.938, 6.113, 20.19], ["Al", 2.325, 12.004, 20.398], ["Al", 2.313, 4.52, 20.567], ["Al", 4.617, 10.403, 20.727], ["Al", 4.617, 2.921, 20.903], ["Al", 6.926, 8.802, 21.064], ["Al", 6.93, 1.336, 21.228], ["Al", 2.321, 7.209, 21.401], ["Al", 4.632, 13.09, 21.567], ["Al", 4.627, 5.622, 21.767], ["Al", 6.926, 11.495, 21.936], ["Al", 6.922, 4.027, 22.109], ["Al", 2.309, 9.903, 22.282], ["Al", 2.308, 2.431, 22.449], ["Al", 4.617, 8.313, 22.615], ["Al", 4.618, 0.837, 22.789], ["Al", 6.924, 6.721, 22.963], ["Al", 2.311, 12.597, 23.143], ["Al", 2.309, 5.125, 23.315], ["Al", 4.612, 11.005, 23.49], ["Al", 4.612, 3.529, 23.661]], "upper_crystal": {"fills_the_heights_above_A": 23.755, "vectors_A": [[-6.9189, 0.0, 0.0], [-2.3063, -13.3488, 0.0], [2.3063, 5.8774, 0.1725]], "atoms_A": [["Al", 4.613, 10.41, 20.735]]}}, "run_times": ["r²SCAN relaxation between two leads, in our DFT code (194 atoms): 95 s on 32 vCPUs (AMD EPYC 9755).", "r²SCAN transmission in our DFT code (286 atoms): 168 s on one H100.", "PBEsol transmission in our DFT code (286 atoms): 176 s on one H100.", "LAK transmission in our DFT code (286 atoms): 292 s on one H100."]}